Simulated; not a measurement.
{"property": "core-level binding energies and their shifts (XPS)", "surface": "Si₀.₅Ge₀.₅(100)-(2×1), with one H on each dimer atom", "species": "O3 (ozone), after a reaction on the surface. It is split into O (bonded to the surface's Si) and O2 (bonded to the surface's Ge and Si). Within the adsorbate 1 O–O bond opened. Within the slab 1 Ge–Si bond opened.", "structure_from": "r²SCAN+rVV10 in our DFT code relaxed it, after a search with a learned potential. That search was for the whole adsorbate and met this product on the way, so other products may lie lower, and the barrier to it wasn't calculated. In that functional it lies at -7.62 eV from the clean slab and the free adsorbate.", "series": ["Core levels of the products of the adsorption of oxidants on Si₀.₅Ge₀.₅(100)-(2×1), with one H on each dimer atom, changing the oxidant", "Core levels of the products of the adsorption of O3 on H-ended (100) faces, changing the semiconductor", "Core levels of the products of the adsorption of O3 on Si₀.₅Ge₀.₅(100), changing how the surface is ended"], "slab": "The slab was cut from the bulk crystal, with 7 atomic layers and an H-capped back. The lowest 2 layers and their H are held. Here its cell has 28 Si, 28 Ge, 24 H and 3 O in all, on 1.22 nm², which makes 0.82 of the added species per nm². The alloy is one random arrangement, with each layer half Ge and every dimer Si–Ge, whereas Ge gathers at a real face.", "definition": "A binding energy is the energy that takes one electron out of that atom's core shell, with the other electrons relaxed and the nuclei held, as in the main line of an X-ray photoelectron spectrum (XPS). It counts from the clean face's vacuum level, with the substrate's own lines held where they are on the clean face, as spectra are aligned in practice. A measured spectrum counts from the sample's Fermi level, and so lies several eV lower, so it's the distances between the lines here, the substrate's included, that compare with one. A shift is this line less the other, so that a positive one is a higher binding energy. Its initial-state part is the change in the depth of the shell's Kohn–Sham level without a hole, and its final-state part is the rest, which is negative where the hole is better screened. Satellites, multiplets and vibrations are left out.", "method": "Plane-wave PAW DFT in VASP 6.6.1, in r²SCAN, HSE06 and PBEsol, all on that one structure, with a cutoff of 450 eV, real-space projectors, Gaussian smearing of 0.05 eV, a shifted 2×2 mesh, and the Coulomb kernel cut off across the vacuum. The PAW files are Si_GW, Ge_d, H and O. Each energy is the difference of two self-consistent total energies, with and without the hole (ΔSCF). The hole is spherical and has no spin, and the rest of the core is frozen. The runs have no spin. The electron leaves the slab. Our own classical correction turns the thin slab, with a hole in every cell, into a thick solid with one hole. It treats the hole as a charge in a layered dielectric (after Komsa and Pasquarello, Phys. Rev. Lett. 110, 095505, 2013), whose permittivity is the slab's own answer to a field in r²SCAN. With a hole the bands' fillings are held, with few or no empty bands, so VASP's warnings of too few bands and of their order are expected. The energy is minimised until a step gains under 3 meV, or for at most 16 steps (twice, if those still gain over 30), in PBEsol from the ground state's orbitals, and then in each other functional from the last one's. That aims at the state which grows out of the ground state, though where the hole pulls an empty level down, electrons can drift into it. Ge's 3d shell is in the valence, so a hole in its 3p shell stands in for one in 3d. HSE06 took one point of that mesh, plus r²SCAN's change from there to the whole mesh. Charges are Bader's, from critic2, and count the hole's own. They're only a rough guide to a shift, since a hole makes its atom's basin swell, and the border between two atoms of one element moves easily. So a species' gain of Bader electrons overstates what the hole draws from the slab, most of all where its atom is bonded to the surface. A bond here is a distance within about 0.4 Å of the sum of two covalent radii.", "scale": "The calculation gives only differences, so each functional is made to match one measured line of each element, which no shift depends on: O 1s at 539.9 eV in H2O gas (as given by Ozaki et al., 2016); Si 2p3/2 at 107.1 eV in SiH4 gas (our estimate from the 107.3 eV that Ozaki et al., 2016 give for Si 2p, which we take for the doublet's centre); Ge 3d5/2 at 36.85 eV in GeH4 gas (our estimate from the unresolved doublet's 36.9 eV in Perry and Jolly, 1973, on a later calibration).", "known_errors": "Our lab check was on bare and ended faces of Si, Ge, diamond and SiC, small organic molecules on Si and Ge, and bare III–V faces. r²SCAN missed 31 measured shifts between two lines of one element in one sample by 0.12 eV on average, or 25% of their mean size (HSE06 by 0.12 eV and PBEsol by 0.14 eV), and by 0.6 at most, and had the right sign in 24 of the 25 of 0.2 eV or more. It missed 6 distances between lines of unlike elements by 0.17 eV on average, or 0.06% (HSE06 by 0.16 eV and PBEsol by 0.24 eV), and by 0.3 at most. In a change of those from one species or surface to another it missed by 0.23 eV, or 25% of the changes' mean size. That met our own marks. On the molecules by which we chose the PAW files, r²SCAN's shifts differed on average from those of all-electron PySCF, whose whole core relaxes, by 0.03 eV for O (2%; 8 molecules; 0.05 eV in the final-state part alone), 0.18 eV for Si (7%; 6 molecules; 0.11 eV in the final-state part alone) and 0.04 eV for Ge (1%; 5 molecules; 0.10 eV in the final-state part alone). In tests on a few insulators and semiconductors, a line moved by 0.03 eV on average and 0.16 at most with the holes twice as far apart, at the same coverage (21 holes, in PBEsol); by 0.03 eV on average and 0.10 at most with a thicker slab (9 holes, in PBEsol); by 0.01 eV on average and 0.08 at most with a finer k-mesh (15 holes, in PBEsol); by 0.03 eV on average and 0.13 at most with a cutoff of 600 eV and exact projectors (9 holes, in r²SCAN). Between our thin slabs of one compound, the distance of the substrate's own lines from each other varies by up to about 0.4 eV (0.7 in SrTiO₃). No shift of a surface species from a free molecule was checked against measurements, and such a one also has the error of the face's vacuum level. The lines are for this coverage, and include the field of the species in the other cells. In three PBEsol tests outside metals, a quarter of the coverage moved a line by 0.14 to 0.37 eV, or 14 to 27% of the species' change to the vacuum level. A line also depends on its structure: bonds 0.02 Å shorter moved one molecule's Hf 4f by 0.22 eV.", "substrate": {"about": "Its own lines are of a hole on one atom near the clean slab's middle, which is only 4 Å under its outermost atoms, moved by their initial-state shifts to the mean of that element's atoms there.", "binding_energy_eV": {"Si 2p3/2": {"r²SCAN": 103.95, "HSE06": 104.0, "PBEsol": 104.08}, "Ge 3d5/2": {"r²SCAN": 33.63, "HSE06": 33.68, "PBEsol": 33.69}}, "standard_deviation_of_those_atoms'_levels_in_r²SCAN_eV": {"Si": 0.18, "Ge": 0.12}, "electronic_permittivity_in_the_slab's_middle_in_r²SCAN": 12.3, "change_of_the_vacuum_level_from_the_clean_face's_in_r²SCAN_eV": 0.23}, "lines": [{"line": "O 1s", "atom": "O1", "which_is": "O, bonded to 2 Si of the surface", "atoms_like_it_with_itself": 1, "bond_lengths_ang": {"surface Si": [1.63, 1.66]}, "height_over_the_clean_face's_outermost_heavy_atom_ang": -0.2, "binding_energy_eV": {"r²SCAN": 535.98, "HSE06": 535.87, "PBEsol": 536.02}, "shifts": [{"from": "free O3's O bonded to O", "eV": {"r²SCAN": -5.77, "HSE06": -5.88, "PBEsol": -5.75}, "initial-state_part_in_r²SCAN_eV": -2.87, "final-state_part_in_r²SCAN_eV": -2.9}], "in_r²SCAN": {"bader_charge_without_and_with_the_hole_e": [-1.62, -0.96], "species'_gain_of_bader_electrons_with_the_hole": 0.31, "correction_for_the_hole's_images_already_included_eV": 2.27}}, {"line": "O 1s", "atom": "O2", "which_is": "O in O2, bonded to O, and to Si of the surface", "atoms_like_it_with_itself": 1, "bond_lengths_ang": {"O": [1.46], "surface Si": [1.67]}, "height_over_the_clean_face's_outermost_heavy_atom_ang": 0.7, "doubt": "Its energy was slow to settle, probably as electrons drifted into a level that the hole pulls down. So every functional's value may include some or all of that transfer, and a measured line may be split, or lie higher. ", "binding_energy_eV": {"r²SCAN": 537.0, "HSE06": 537.0, "PBEsol": 537.08}, "shifts": [{"from": "free O3's O bonded to O", "eV": {"r²SCAN": -4.75, "HSE06": -4.75, "PBEsol": -4.69}, "initial-state_part_in_r²SCAN_eV": -1.75, "final-state_part_in_r²SCAN_eV": -3.0}], "in_r²SCAN": {"bader_charge_without_and_with_the_hole_e": [-0.88, -0.52], "species'_gain_of_bader_electrons_with_the_hole": 0.43, "correction_for_the_hole's_images_already_included_eV": 2.37}}, {"line": "O 1s", "atom": "O3", "which_is": "O in O2, bonded to O, and to Ge of the surface", "atoms_like_it_with_itself": 1, "bond_lengths_ang": {"O": [1.46], "surface Ge": [1.84]}, "height_over_the_clean_face's_outermost_heavy_atom_ang": 1.3, "doubt": "Its energy was slow to settle, probably as electrons drifted into a level that the hole pulls down. So every functional's value may include some or all of that transfer, and a measured line may be split, or lie higher. ", "binding_energy_eV": {"r²SCAN": 536.66, "HSE06": 536.74, "PBEsol": 536.77}, "shifts": [{"from": "free O3's O bonded to O", "eV": {"r²SCAN": -5.09, "HSE06": -5.01, "PBEsol": -5.01}, "initial-state_part_in_r²SCAN_eV": -1.82, "final-state_part_in_r²SCAN_eV": -3.27}], "in_r²SCAN": {"bader_charge_without_and_with_the_hole_e": [-0.6, -0.34], "species'_gain_of_bader_electrons_with_the_hole": 0.49, "correction_for_the_hole's_images_already_included_eV": 2.35}}, {"line": "Si 2p3/2", "atom": "Si4", "which_is": "surface Si bonded to H and Si, and to 2 O of the species", "atoms_like_it_with_itself": 1, "bond_lengths_ang": {"H": [1.48], "Si": [2.36], "species O": [1.63, 1.67]}, "height_over_the_clean_face's_outermost_heavy_atom_ang": 0.4, "binding_energy_eV": {"r²SCAN": 105.77, "HSE06": 105.78, "PBEsol": 105.68}, "shifts": [{"from": "the substrate's own line", "eV": {"r²SCAN": 1.81, "HSE06": 1.78, "PBEsol": 1.6}, "initial-state_part_in_r²SCAN_eV": 0.64, "final-state_part_in_r²SCAN_eV": 1.17}], "in_r²SCAN": {"bader_charge_without_and_with_the_hole_e": [2.24, 1.65], "correction_for_the_hole's_images_already_included_eV": 2.32}}, {"line": "Ge 3d5/2", "atom": "Ge5", "which_is": "surface Ge bonded to H, Si and Ge, and to O of the species", "atoms_like_it_with_itself": 1, "bond_lengths_ang": {"H": [1.54], "Si": [2.38], "Ge": [2.44], "species O": [1.84]}, "height_over_the_clean_face's_outermost_heavy_atom_ang": 0.0, "binding_energy_eV": {"r²SCAN": 34.49, "HSE06": 34.55, "PBEsol": 34.45}, "shifts": [{"from": "the substrate's own line", "eV": {"r²SCAN": 0.85, "HSE06": 0.87, "PBEsol": 0.77}, "initial-state_part_in_r²SCAN_eV": 0.39, "final-state_part_in_r²SCAN_eV": 0.46}], "in_r²SCAN": {"bader_charge_without_and_with_the_hole_e": [0.76, 0.51], "correction_for_the_hole's_images_already_included_eV": 2.27}}, {"line": "Si 2p3/2", "atom": "Si6", "which_is": "surface Si bonded to 3 Ge, and to O of the species", "atoms_like_it_with_itself": 1, "bond_lengths_ang": {"Ge": [2.36, 2.38, 2.42], "species O": [1.66]}, "height_over_the_clean_face's_outermost_heavy_atom_ang": -1.2, "binding_energy_eV": {"r²SCAN": 104.81, "HSE06": 104.84, "PBEsol": 104.85}, "shifts": [{"from": "the substrate's own line", "eV": {"r²SCAN": 0.86, "HSE06": 0.84, "PBEsol": 0.77}, "initial-state_part_in_r²SCAN_eV": 0.57, "final-state_part_in_r²SCAN_eV": 0.29}], "in_r²SCAN": {"bader_charge_without_and_with_the_hole_e": [1.15, 0.41], "correction_for_the_hole's_images_already_included_eV": 2.18}}], "agreement_of_the_functionals": {"shifts_whose_sign_they_agree_on": 6, "shifts_whose_sign_they_disagree_on": 0, "their_mean_span": "0.11 eV, or 4% of the shifts' mean size"}, "clean_face's_top_atoms'_binding_energies_in_r²SCAN_eV": ["Ge bonded to H, 2 Ge and Si, 0.0 Å deep: 33.85", "Si bonded to H and 3 Ge, 0.0 Å deep: 104.17", "Ge bonded to H, 2 Si and Ge, 0.0 Å deep: 33.84", "Ge bonded to H and 3 Si, 0.0 Å deep: 33.86", "Si bonded to H, Si and 2 Ge, 0.1 Å deep: 104.14", "Si bonded to H, 2 Si and Ge, 0.1 Å deep: 104.13", "Ge bonded to Si and 3 Ge, 1.2 Å deep: 33.63", "Si bonded to Si and 3 Ge, 1.3 Å deep: 103.95"], "structure": {"about": "In Å, with z along the outward normal. The atoms with lines are numbered, and the rest of the species and the slab's nearest atoms follow.", "cell_ang": [[11.067, 0.0, 0.0], [0.0, 11.067, 0.0], [0.0, 0.0, 21.0]], "atoms": ["O1 0.00 0.00 0.00", "O2 1.94 -1.23 0.85", "O3 3.28 -1.40 1.42", "Si4 1.50 0.35 0.54", "Ge5 4.09 -2.52 0.20", "Si6 -0.45 -1.18 -1.08", "H 1.44 1.14 1.79", "H 5.02 -3.34 1.11", "Ge -1.73 0.22 -2.50", "Si 2.64 1.55 -1.14", "Si 5.32 -1.07 -1.22", "Ge -1.21 -3.09 0.12", "Ge 1.13 -2.37 -2.48", "Ge 2.43 -3.84 -1.02", "H -1.67 -2.72 1.54"]}, "run_times": ["the ground state of a slab in VASP, in PBEsol and then r²SCAN, with its answer to a field (83 atoms): 553 s on 16 vCPUs (Intel Xeon).", "the ground state of a slab in VASP, in PBEsol and then r²SCAN and then HSE06 (83 atoms): 1,399 s on 16 vCPUs (AMD EPYC).", "a core hole of a slab in VASP, in PBEsol and then r²SCAN, 6 runs (83 atoms): 285 to 570 s each on 16 vCPUs (AMD EPYC, Intel Xeon).", "a core hole of a slab in VASP, in PBEsol and then r²SCAN and then HSE06, 6 runs (83 atoms): 786 to 1,127 s each on 16 vCPUs (AMD EPYC)."]}